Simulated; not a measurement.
{"formula": "Hf6CoSb2", "space_group": "P-62m", "property": "optical response and colour of a metal", "method": {"name": "r²SCAN", "program": "dft", "known_error": "In our tests on 21 metals, its reflectance near 633 nm missed the measured one by 4 percentage points in the median, but by 19 to 28 in copper, TiN and AuAl₂, and in an earlier test by 38 in VN."}, "notes": ["The spectrum is that of independent particles, without local fields or spin–orbit coupling. The free electrons' damping isn't calculated, but taken as 0.1 eV. The transitions between bands are smeared by 0.1 eV, and their lifetimes, which would smooth peaks and dips, are left out.", "A reflectance is a flat surface's at normal incidence, and the colour is that of its mirror reflection in daylight. They and ε are means over polarisations. The film is free-standing and has that mean ε, and the sunlight is AM1.5G. The sphere is far smaller than the wavelength, and a value for a range is a mean over photon energy.", "The lowest plasmon is taken as the first energy at which ε₁ rises through zero with an ε₂ under 2, or under 5 if that zero is sharp. The strongest peak of energy loss can lie far higher. Over 8 eV ε₁ often grazes zero, so the plasmon can be many eV wide, and another zero could have counted. Its energy hasn't been tested against measurement."], "values": {"unscreened_plasma_energy_of_free_electrons_eV": 3.35, "least_unscreened_plasma_energy_over_polarisations_eV": 1.64, "polarisation_of_plasmon_and_onset": "along c", "lowest_plasmon_eV": 18.33, "interband_onset_eV": null, "reflectance_percent": {"450 nm": 48, "550 nm": 50, "633 nm": 52, "650 nm": 54}, "permittivity_at_633_nm": {"ε1": 0.74, "ε2": 19}, "interband_ε2": {"0.5 eV": 43, "0.75 eV": 30, "1 eV": 24, "1.25 eV": 28, "1.5 eV": 29, "2 eV": 18, "3 eV": 14, "5 eV": 11}, "colour_CIELAB": {"L*": 76, "a*": -1, "b*": 2, "C*": 2}, "sunlight_absorbed_by_an_opaque_piece_percent": 46, "daylight_through_a_10_nm_film_percent": 25, "width_of_hyperbolic_range_eV": 0.0, "absorption_of_a_small_sphere_in_water_um2_per_um3": {"400 to 700 nm": 14, "700 to 1350 nm": 4.5}, "mean_interband_ε2_from_800_to_2500_nm": 30}, "structure": {"cell": {"a": 7.704, "c": 3.572}, "sites": [["Hf", "3f", 0.3977, 0, 0], ["Hf", "3g", 0.7613, 0, 0.5], ["Co", "1a", 0, 0, 0], ["Sb", "2d", "1/3", "2/3", 0.5]], "relaxed_in": "r²SCAN", "starting_structure": "a calculated one from the Materials Project"}, "ground_state": {"method": "r²SCAN", "program": "dft", "energy_above_hull_meV_per_atom": 0, "magnetic_order": "none"}, "notes_on_the_results": {"notes": ["The free electrons' plasma energy is 3.35 eV (1.6 across c and 5.3 along c). The plasmon is given for light polarised along c, where the crystal conducts best. That polarisation's ε₁ first rises through zero at 1.06 eV, but with an ε₂ of 17 that is too damped to count as a plasmon. The lowest zero that is sharp, or has little loss, is the plasmon at 18.33 eV.", "Up to 8 eV, the mean ε₂ of the transitions between bands has a local peak of 30 at 1.4 eV. For light polarised along c, the ε₂ of the transitions between bands is already over 1 at 0.3 eV, the lowest energy that is looked at, so no onset is given. A clear window, in which it stays under 1 just above the plasmon, is looked for only where the plasmon lies under 5 eV.", "At 633 nm, by axis, ε is 2.3 + 18i across c and −2.4 + 21i along c. Depending on the polarisation, it reflects 50% across c and 57% along c, a contrast of 7 points.", "The absorption of a small sphere of it in water has no strong, clear peak between 0.5 and 5 eV, but rises to 46 μm² per μm³ by 5 eV. The sphere's plasmon needs ε₁ near −3.5 and a small ε₂.", "From 1.73 eV to 2.90 eV, ε₁ is negative for one polarisation and positive for another, and that is the widest of several such stretches. But to count as hyperbolic it has to be larger in size than ε₂ in both, and no such range is 0.05 eV wide. Within that stretch it comes nearest at 2.48 eV, where ε is 4.2 + 17i across c and −3.3 + 16i along c."]}, "run_times": {"this_property": ["r²SCAN single point with independent-particle optics (9 atoms, 432 k-points, 192 bands, k·p interpolation between the k-points): 2.0 min on 4 vCPUs (AMD EPYC)."]}}